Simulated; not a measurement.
{"formula": "MgIrAs", "space_group": "P-62m", "property": "Bader charges", "method": {"name": "r²SCAN, with Bader's analysis of the density", "program": "our DFT code", "known_error": "In our tests on over 100 crystals, our DFT code's and VASP's mean charges of an element differed by 0.01 e in the median, and by about 0.3 e at most, in perchlorates, where our DFT code's match a calculation with all the electrons."}, "notes": ["Sites are numbered by element in the order of the structure's list, and are given only where an element's atoms differ by 0.05 e or more.", "A Bader charge is not an oxidation state: in a salt it's usually smaller, and in an alloy it also counts how the atoms share the space.", "Our own script averages the atoms' charges, and gives any maximum of the density on a bond between two like atoms of a non-metal or metalloid to those atoms.", "Electrons between the atoms, as in an electride, count as an atom's unless the density has a maximum there.", "The values leave out spin–orbit coupling."], "values": {"mean_charges_e": {"Mg": 1.68, "Ir": -0.89, "As": -0.79}, "charges_of_unlike_sites_e": {"As1": -0.12, "As2": -1.13}, "mean_basin_volumes_Å3": {"Mg": 5.5, "Ir": 21.9, "As": 20.7}}, "structure": {"cell": {"a": 6.547, "c": 3.89}, "sites": [["Mg", "3f", 0.4204, 0, 0], ["Ir", "3g", 0.7554, 0, 0.5], ["As", "1a", 0, 0, 0], ["As", "2d", "1/3", "2/3", 0.5]], "relaxed_in": "r²SCAN", "starting_structure": "a calculated one from the Alexandria database"}, "ground_state": {"method": "r²SCAN", "program": "our DFT code", "energy_above_hull_meV_per_atom": 80, "magnetic_order": "none"}, "run_times": {"this_property": ["Our DFT code, r²SCAN single point with Bader charges (9 atoms, 832 k-points): 49 s on 4 vCPUs (Intel Xeon)."]}}